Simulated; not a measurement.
{"property": "binding energies and charge levels of a defect pair", "host": "anatase TiO₂", "formula": "TiO2", "space_group": "I4_1/amd", "defect": "F on a site of O next to Nb on a site of Ti", "symbol": "F_O–Nb_Ti", "method": "The defects' values and the gaps are calculated by DFT, and not measured. The main ones are the hybrid HSE06's, with r²SCAN's beside them where those were obtained. The program is the DFT code, a plane-wave PAW code, at 420 eV, with one mean-value k-point in each supercell. In every functional the cell is held at r²SCAN's lattice, and the host's sites and the distances between them are r²SCAN's. At each charge r²SCAN relaxed many starts in the small cell (sites, bonds made or broken, spins and random moves), and the best of those in the main cell. HSE06 then relaxed the best few at the charges that might be stable, with further starts where a carrier might settle on one atom. Charged cells have Kumagai and Oba's correction (Phys. Rev. B 89, 195205), by our own code, with the static permittivity. Band edges are the perfect crystal's in the same functional, a hybrid's from a coarse mesh plus r²SCAN's change to a fine one, and they aren't shifted to the measured gap. As a check of the size, r²SCAN's lowest structures were relaxed again in the large cell. There is no spin–orbit coupling, dispersion term or vibrational energy. Each run's spin is collinear and fixed. Open shells with no net spin were tried only on dangling bonds in a covalent crystal, or where some moments had turned over by themselves. Holes on separate anions were mostly tried only with parallel spins, so their net spin is undecided.", "known_error": "Against 60 measured levels of pairs, most of them in Si and none a deep one in an oxide, this method's HSE06 missed by 0.09 eV on average and by at most 0.42, so close levels or spins may be in the wrong order, and 14 of the 60 came out metastable or at or beyond a band's edge. Against 18 measured binding energies HSE06 missed by 0.21 eV on average and by at most 0.74, nearly always binding too strongly. Other functionals' values weren't checked against measurements. Levels in wide-gap oxides and nitrides are probably less sure, since they move with the share of exact exchange. The large cell moved about 95% of r²SCAN's levels and bindings by 0.09 eV or less, though it tends to move a layered host's further. Searching 61 defects again, with three times the random moves, found a lower state in HSE06 for 5 of them, by 0.2 to 0.5 eV, and at 7 of 183 stable charges.", "definitions": "The two parts are nearest neighbours of their kinds of site, and an interstitial lies beside its partner or on an atom beside it. A binding energy is the separate parts' energy less the pair's, so it's positive where they attract. At a fixed charge the parts share it in the cheapest way that their counted states allow, which may leave a hole (h⁺) or an electron (e⁻) to the crystal. At a given Fermi level each has its own stable charge, and electrons come and go at that level. A neutral defect is the lowest of its neutral state and its charged ones with their carriers given to the crystal, at the band's edge or self-trapped. Each charge has the lowest sites, shape and spin that were found for it, so a level may join states on unlike sites. Levels are thermodynamic. Stable charges, structures and unlabelled values are HSE06's. A level at or just beyond an edge is of a localised state, and may lie inside the real gap, above all where HSE06's is too narrow. Another functional's values are for the same charges, from its own valence band, and may lie outside its own gap. They're left out where no such state was obtained in it, or its lowest isn't counted. A state isn't counted if a carrier has over 30% of its weight spread on the far half of the atoms, so shallow, hydrogen-like levels are missing, and such a donor or acceptor shows as charged across the gap. Nor is one in which the host breaks down at an extreme charge, by joining its anions with more holes than the parts bring or by further atoms leaving their sites, though most that have a milder charge's shape do count, as do most pairs with v_O at +2. Such states weren't searched in full. A state's energy is its cell's less the perfect cell's, with its electrons exchanged at the valence band's top and no reservoir for its atoms. Its nearest atoms are in Å from its middle. An atom's moment is the spin in its share of the cell, which can be a neighbour's dangling bond's. A small v is a vacancy.", "notes_with_values_in_HSE06_unless_they_name_another_method": ["Some of these results are doubtful; see the notes after them."], "band_gap_eV": {"HSE06": 3.65, "r2SCAN": 2.53}, "binding_energies": {"at_fixed_charge": [{"reaction": "F_O(+1) + Nb_Ti(+1) → F_O–Nb_Ti(+2)", "binding_eV": {"HSE06": -0.2, "r2SCAN": -0.18, "r2SCAN_in_the_large_cell": -0.19}}], "by_fermi_level_in_HSE06": [{"fermi_level": "the host's own trapped hole's", "reaction": "F_O(+1) + Nb_Ti(+1) → F_O–Nb_Ti(+2)", "doubt": "Undecided, since in HSE06 it would move by -0.5 eV with the rearranged states that aren't counted.", "binding_eV": {"HSE06": -0.2}}, {"fermi_level": "mid-gap", "reaction": "F_O(+1) + Nb_Ti(+1) → F_O–Nb_Ti(+2)", "binding_eV": {"HSE06": -0.2}}, {"fermi_level": "the conduction band's bottom", "reaction": "F_O(+1) + Nb_Ti(+1) → F_O–Nb_Ti(+2)", "binding_eV": {"HSE06": -0.2}}], "between_neutral_defects_in_HSE06": {"binding_eV": {"HSE06": -0.2}, "with_their_carriers_in_the_crystal": ["F_O–Nb_Ti(+2)", "F_O(+1)", "Nb_Ti(+1)"]}, "further_apart_in_r2SCAN": {"charge": 2, "about": "Some pairings beyond nearest neighbours, on the nearest pair's kinds of site, each relaxed once at its spin, with no search. A negative energy means that it's bound more strongly.", "pairings": [{"sites_apart_Å": 3.87, "energy_above_the_nearest_pair_eV": {"r2SCAN": -0.14}}, {"sites_apart_Å": 3.87, "energy_above_the_nearest_pair_eV": {"r2SCAN": -0.13}}, {"sites_apart_Å": 4.24, "energy_above_the_nearest_pair_eV": {"r2SCAN": -0.15}}, {"sites_apart_Å": 4.27, "energy_above_the_nearest_pair_eV": {"r2SCAN": -0.15}}, {"sites_apart_Å": 4.27, "energy_above_the_nearest_pair_eV": {"r2SCAN": -0.1}}]}}, "stable_charges_in_HSE06": [2], "charge_transition_levels": [], "parts_alone": {"F_O": {"stable_charges_in_HSE06": [1], "charge_transition_levels": []}, "Nb_Ti": {"stable_charges_in_HSE06": [1], "charge_transition_levels": []}}, "states": [{"method": "HSE06", "charge": 2, "stable_for_fermi_levels_eV": [0.0, 3.65], "net_spin_μB": 0, "structure": "One Nb lies on a 6-fold site of Ti, with 5 O at 1.89 to 1.94 Å and 1 F at 2.24 Å. One F lies on a 3-fold site of O, with 2 Ti at 2.11 Å, 1 Nb at 2.24 Å and 2 O at 2.45 Å. Those two atoms are 2.24 Å apart.", "energy_eV": {"HSE06": -2301.789}, "of_which_Kumagai_Oba_correction_eV": 0.225, "nearest_atoms": ["Nb 0.00 0.00 1.12", "F 0.00 0.00 -1.12", "O 0.00 0.00 3.01", "O 0.00 1.91 1.44", "O -1.84 0.00 0.50", "O 0.00 -1.91 1.44", "O 1.84 0.00 0.50", "Ti -2.08 0.00 -1.48", "Ti 2.08 -0.01 -1.47"], "next_state_found": {"method": "HSE06", "higher_by_eV": {"HSE06": 0.11}, "net_spin_μB": 0, "structure": "One Nb lies on a 6-fold site of Ti, with 5 O at 1.83 to 2.00 Å and 1 F at 2.10 Å. One F lies on a 3-fold site of O, with 2 Ti at 2.08 to 2.24 Å, 1 Nb at 2.10 Å and 2 O at 2.45 to 2.47 Å. Those two atoms are 2.10 Å apart."}}, {"method": "HSE06", "charge": 1, "stable_for_fermi_levels_eV": null, "net_spin_μB": 1, "structure": "One Nb lies on a 6-fold site of Ti, with 5 O at 1.90 to 1.95 Å and 1 F at 2.25 Å. One F lies on a 3-fold site of O, with 2 Ti at 2.08 to 2.13 Å, 1 Nb at 2.25 Å and 2 O at 2.43 to 2.45 Å. Those two atoms are 2.25 Å apart. Its largest moments, in μB, are 0.70 on Ti.", "energy_eV": {"HSE06": -2297.998}, "of_which_Kumagai_Oba_correction_eV": 0.102}, {"method": "HSE06", "charge": 0, "stable_for_fermi_levels_eV": null, "net_spin_μB": 2, "structure": "One Nb lies on a 6-fold site of Ti, with 5 O at 1.90 to 1.95 Å and 1 F at 2.25 Å. One F lies on a 3-fold site of O, with 2 Ti at 2.08 to 2.10 Å, 1 Nb at 2.25 Å and 2 O at 2.41 to 2.49 Å. Those two atoms are 2.24 Å apart. Its largest moments, in μB, are 0.72 on Ti and 0.69 on Ti.", "energy_eV": {"HSE06": -2294.108}, "of_which_Kumagai_Oba_correction_eV": 0}], "search": {"charges_tried": [-2, -1, 0, 1, 2, 3, 4], "r2SCAN_relaxations_in_the_small_cell": 339, "r2SCAN_relaxations_in_the_main_cell": 14, "HSE06_relaxations": 12}, "host_crystal": {"lattice": "relaxed in r²SCAN", "primitive_cell_Å": ["-3.7778 0.0000 0.0000", "0.0000 -3.7778 0.0000", "1.8889 1.8889 4.7916"], "atoms_Å": ["Ti 0.0000 -0.9445 1.1979", "Ti -1.8889 -0.9445 3.5937", "O 0.0000 -2.8334 0.7885", "O -1.8889 0.9445 4.0031", "O 0.0000 -0.9445 3.1843", "O -1.8889 -0.9445 1.6073"], "static_permittivity_in_r2SCAN_xx_yy_zz": [57.0, 57.0, 27.0], "supercells": {"small": {"atoms": 72, "nearest_image_Å": 9.6}, "main": {"atoms": 162, "nearest_image_Å": 12.8, "matrix": [[2, -1, 2], [1, -2, -2], [4, 1, 1]], "k_point": [0.23, -0.23, -0.208]}, "large": {"atoms": 324, "nearest_image_Å": 16.5}}}, "notes_on_the_results": {"notes_with_values_in_HSE06_unless_they_name_another_method": ["Nb_Ti(+3) has a state in which atoms of the host have joined or left their sites to take the further holes, which isn't counted. It would lie under the less positive charges for a Fermi level below 0.75 eV.", "In HSE06 the host traps a hole by itself, 0.51 eV from the band's edge, so a further one that a defect holds no more than 0.05 eV deeper isn't counted."]}, "run_times": ["search of many r²SCAN relaxations, four at a time, in the small cell, 11 runs (72 atoms): 325 to 1,614 s each on 16 vCPUs (AMD EPYC).", "r²SCAN relaxation, in the main cell, 21 runs: 55 to 415 s each on 8 vCPUs (AMD EPYC, Intel Xeon).", "HSE06 band edges, in the primitive cell (6 atoms): 9 s on 32 vCPUs (AMD EPYC).", "r²SCAN band edges, in the primitive cell, 2 runs (6 atoms): 6 to 23 s each on 32 vCPUs (AMD EPYC).", "HSE06 relaxation, in the main cell, 13 runs: 6 to 30 s each on one H100.", "r²SCAN relaxation, in the large cell, 3 runs: 5 to 20 s each on one H100."]}